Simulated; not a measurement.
{"formula": "Y2Ga3Si", "space_group": "Pmm2", "property": "electric field gradients and quadrupole couplings", "method": {"name": "r²SCAN", "program": "dft", "known_error": "In our tests on 74 crystals, 83 quadrupole couplings of various elements lay typically 10% from the measured ones, and within 25% four times in five, though small ones can be far off."}, "notes": ["The gradients are for atoms at rest. Vzz is the tensor's principal value of largest size. A coupling is the size of eQVzz/h, for the isotope's tabulated quadrupole moment Q (Stone, IAEA, INDC(NDS)-0833, 2021). A site's number counts its element's sites in the structure's order."], "caution": "Some of these results are doubtful; see the notes after them.", "structure": {"cell": {"a": 4.102, "b": 4.13, "c": 7.145}, "sites": [["Y", "1a", 0, 0, 0], ["Y", "1b", 0, 0.5, 0.4901], ["Ga", "1c", 0.5, 0, 0.3286], ["Ga", "1c", 0.5, 0, 0.664], ["Ga", "1d", 0.5, 0.5, 0.829], ["Si", "1d", 0.5, 0.5, 0.1605]], "relaxed_in": "r²SCAN", "starting_structure": "a calculated one from the Alexandria database"}, "values": {"sites": {"Y1": {"Vzz_1e21_V_per_m2": 1.65, "asymmetry": 0.92}, "Y2": {"Vzz_1e21_V_per_m2": 1.75, "asymmetry": 0.72}, "Ga1": {"Vzz_1e21_V_per_m2": 2.11, "asymmetry": 0.3, "Vzz_axis": "along b", "isotope": "69Ga", "quadrupole_coupling_size_MHz": 8.73, "highest_NQR_line_MHz": 4.43}, "Ga2": {"Vzz_1e21_V_per_m2": -0.98, "asymmetry": 0.11, "Vzz_axis": "along b", "isotope": "69Ga", "quadrupole_coupling_size_MHz": 4.04, "highest_NQR_line_MHz": 2.03}, "Ga3": {"Vzz_1e21_V_per_m2": -1.96, "asymmetry": 0.17, "Vzz_axis": "along b", "isotope": "69Ga", "quadrupole_coupling_size_MHz": 8.09, "highest_NQR_line_MHz": 4.06}, "Si": {"Vzz_1e21_V_per_m2": -1.51, "asymmetry": 0.54}}}, "ground_state": {"method": "r²SCAN", "program": "dft", "energy_above_hull_meV_per_atom": 0, "magnetic_order": "none"}, "notes_on_the_results": {"notes": ["By Löwdin's projections, Ga1's p orbital along the axis of Vzz holds 0.74 electrons, and the two across it 0.86 each on average; Ga2's p orbital along the axis of Vzz holds 0.79 electrons, and the two across it 0.83 each on average; Ga3's p orbital along the axis of Vzz holds 0.81 electrons, and the two across it 0.82 each on average. These counts move charge from anions to cations, so they compare only between sites with like neighbours, and to about 0.03 electron. In our tests an imbalance of under 0.2 electron followed the gradient poorly.", "At Y1, Y2 and Si, a coarser mesh of k-points may change the gradient by up to a quarter, or by 0.04 × 10²¹ V/m² where it is small.", "Where the asymmetry is near 1, Vzz's sign and axis say little."]}, "run_times": {"this_property": ["r²SCAN single point with electric field gradients (6 atoms, 3,136 k-points): 24 s on 16 vCPUs (AMD EPYC).", "r²SCAN single point with electric field gradients (6 atoms, 1,452 k-points): 49 s on 4 vCPUs (AMD EPYC).", "r²SCAN single point (6 atoms, 720 k-points): 32 s on 4 vCPUs (AMD EPYC).", "Together these used 12 vCPU-minutes."]}}